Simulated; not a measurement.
{"material": "ZrO2 with Mg on 9.38% of the cation sites and compensating vacancies on 4.69% of the O sites, stress-free", "wanted": "its permittivity, stiffness and piezoelectric constants", "series": ["Fluorite oxides with 3 Mg on cation sites and 3 anion vacancies, in a cell of 32 formula units, stress-free: the host changes", "ZrO2 with 3 X on cation sites and 3 anion vacancies, in a cell of 32 formula units, stress-free: the element X changes", "ZrO2 with n Mg on cation sites and n anion vacancies, in a cell of 32 formula units, stress-free: the number n changes"], "method": "Plane-wave PAW DFT in our DFT code, at 0 K, in a neutral periodic cell of 32 formula units, Zr29Mg3O61, with a smooth cutoff centred at 570 eV (510 in HSE06). Structures were searched with the learned potential PET-MAD, and relaxed on the forces of r²SCAN+rVV10. The cations are in one fixed quasi-random arrangement. Vacancies and guest anions are on the lowest sites that a search of each stress-free phase found. The search for the tetragonal phase leans against forms in which Hf and Zr lose their eighth bond, so such a form can lie lower. The cell's edges are relaxed and its angles held, but for the monoclinic one. Values in r²SCAN, PBEsol, LDA and HSE06 are each relaxed again in that functional, on its own lattice. Gaps are between the last filled and the first empty level on four k-points that include Γ, after a search for lower electronic states. Optical permittivities and Born charges are by perturbation theory, on k-points that our DFT code refines. The ions' harmonic response, the stiffness and the Berry phases are by finite differences on the k-point (¼, ¼, ¼), and in HSE06 on those four points.", "definitions": "Permittivities are relative and at fixed strain, stiffnesses are at fixed field, and piezoelectric constants are the proper ones. All are those of one domain, with no part from moving walls, hopping defects or a change of phase. Axes 1, 2 and 3 are x, y and z, which lie along or near each cell's a, b and c. In the polar phase a is the long axis, and c points along the polarisation as counted from the fluorite structure. The tetragonal phase has a cell like the fluorite's, and its fourfold axis is that of its largest shift, which is usually a. d33f is along c, with the plane across it clamped. A mean is a third of the trace. The effective polar frequency is that at which one vibration with all the Born charges' strength would give the ions' part of the permittivity. The shifts are means along axis 3, for a field or a strain along it, and linearity is tested only there. Coordinations are Hoppe's effective ones.", "known_errors": ["Mean errors of r²SCAN+rVV10 against measurements at room temperature, with marks that were set beforehand: monoclinic and polar fluorites' static permittivity, 17% on 4 values (mark 25%); bulk yttria-stabilised zirconia's static permittivity, 21% on 4 values (mark 20%) and 44% on 1 change with doping, which misses; doped tetragonal and cubic films' static permittivity, 41% on 6 values (mark 25%), which misses; yttria-stabilised zirconia's optical permittivity, 9% on 1 value (mark 10%).", "For HfO2 and its alloys alone, the sizes were off by these amounts: static permittivity −31 to +145% (8 values).", "For ZrO2 and its alloys alone, the sizes were off by these amounts: static permittivity −11 to +27% (6 values); optical permittivity +9% (1 value).", "Laboratories differ by up to about half on these permittivities. Stiffnesses, piezoelectric constants, strained films and uncompensated vacancies weren't checked against measurements.", "Against denser k-meshes, in one or two doped cells, the semilocal permittivities, stiffnesses and e33 moved by 0.2% at most, and the shears' e by under 2%, but the one k-point splits tetragonal HfO2's two equal principal values by up to 6%.", "In 16 polar cells VASP, along our DFT code's patterns of shifts, differed on average by 2.9% in the ions' part of ε33, 3.7% in e33 and 0.6% in C33.", "In 3 doped hafnias, the standard deviation between two or three quasi-random arrangements was 0 to 2% in the monoclinic phase's mean static permittivity, 1 to 5% in the polar one's, 18 to 39% in the tetragonal one's and 7 to 43% in e33.", "In 5 doped zirconias, the standard deviation between two or three quasi-random arrangements was 0 to 1% in the monoclinic phase's mean static permittivity, 1 to 10% in the polar one's, 2 to 7% in the tetragonal one's and 3 to 32% in e33."], "doubts": ["Some of these results are doubtful; see the notes after them."], "phases": {"polar orthorhombic (Pca2₁)": {"mean_static_permittivity": {"r²SCAN+rVV10": 28.1, "r²SCAN": 27.8, "PBEsol": 28.5, "LDA": 32.4, "HSE06": 26.5}, "static_permittivity_11_22_33": {"r²SCAN+rVV10": [21.3, 25.8, 37.1], "r²SCAN": [21.5, 26.4, 35.6], "PBEsol": [22.4, 27.2, 35.9], "LDA": [21.8, 27.1, 48.4], "HSE06": [20.7, 25.3, 33.4]}, "mean_optical_permittivity": {"r²SCAN+rVV10": 4.83, "r²SCAN": 4.8, "PBEsol": 5.25, "LDA": 5.24, "HSE06": 4.47}, "e33_C_per_m2": {"r²SCAN+rVV10": -0.43, "r²SCAN": -0.45, "PBEsol": -0.5, "LDA": -0.07, "HSE06": -0.47}, "e31_C_per_m2": {"r²SCAN+rVV10": 0.3, "r²SCAN": -0.31, "PBEsol": 0.16, "LDA": 2.44, "HSE06": -0.51}, "e32_C_per_m2": {"r²SCAN+rVV10": -1.02, "r²SCAN": -1.04, "PBEsol": -0.94, "LDA": -0.97, "HSE06": -0.97}, "e15_C_per_m2": {"r²SCAN+rVV10": 0.21, "r²SCAN": 0.11, "PBEsol": 0.17, "LDA": 0.35, "HSE06": 0.09}, "e24_C_per_m2": {"r²SCAN+rVV10": 0.94, "r²SCAN": 0.87, "PBEsol": 0.93, "LDA": 1.25, "HSE06": 0.78}, "d33_pm_per_V": {"r²SCAN+rVV10": -0.6, "r²SCAN": -0.3, "PBEsol": -0.8, "LDA": -0.5, "HSE06": -0.3}, "d31_pm_per_V": {"r²SCAN+rVV10": 3.2, "r²SCAN": 0.5, "PBEsol": 2.6, "LDA": 15.3, "HSE06": -0.5}, "d32_pm_per_V": {"r²SCAN+rVV10": -3.4, "r²SCAN": -2.8, "PBEsol": -3.1, "LDA": -7.1, "HSE06": -2.2}, "d15_pm_per_V": {"r²SCAN+rVV10": 3.3, "r²SCAN": 2.0, "PBEsol": 2.9, "LDA": 5.4, "HSE06": 1.5}, "d24_pm_per_V": {"r²SCAN+rVV10": 16.3, "r²SCAN": 15.0, "PBEsol": 17.0, "LDA": 27.0, "HSE06": 12.8}, "d33f_pm_per_V": {"r²SCAN+rVV10": -0.97, "r²SCAN": -1.09, "PBEsol": -1.22, "LDA": 0.52, "HSE06": -1.11}, "C11_C22_C33_GPa": {"r²SCAN+rVV10": [307, 370, 356], "r²SCAN": [298, 364, 356], "PBEsol": [296, 353, 341], "LDA": [292, 378, 356], "HSE06": [298, 373, 366]}, "C23_C13_C12_GPa": {"r²SCAN+rVV10": [121, 90, 124], "r²SCAN": [119, 85, 117], "PBEsol": [118, 89, 121], "LDA": [128, 92, 135], "HSE06": [119, 82, 114]}, "C44_C55_C66_GPa": {"r²SCAN+rVV10": [62, 67, 81], "r²SCAN": [62, 63, 78], "PBEsol": [58, 64, 78], "LDA": [55, 68, 80], "HSE06": [64, 62, 79]}, "Hill_bulk_and_shear_moduli_GPa": {"r²SCAN+rVV10": [185, 84], "r²SCAN": [181, 83], "PBEsol": [179, 80], "LDA": [186, 80], "HSE06": [181, 84]}, "gap_eV": {"r²SCAN+rVV10": 4.0, "r²SCAN": 4.03, "PBEsol": 3.54, "LDA": 3.52, "HSE06": 5.18}, "lattice_constants_A": {"r²SCAN+rVV10": [5.209, 5.08, 5.084], "r²SCAN": [5.228, 5.09, 5.098], "PBEsol": [5.2, 5.07, 5.075], "LDA": [5.148, 5.035, 5.034], "HSE06": [5.214, 5.075, 5.084]}, "what_explains_them_in_r²SCAN+rVV10": {"volume_per_cation_site_A3": 33.63, "density_g_per_cm3": 5.7, "by_element": {"Mg": {"coordination": 5.2, "bond_A": 2.081, "bader_charge_e": 1.76, "mean_born_charge_e": 2.27, "shift_against_O_pm_per_MV_per_cm": 1.2, "shift_against_O_pm_per_percent_of_strain": -0.01}, "Zr": {"coordination": 6.5, "bond_A": 2.136, "bader_charge_e": 2.68, "mean_born_charge_e": 5.28, "shift_against_O_pm_per_MV_per_cm": 1.48, "shift_against_O_pm_per_percent_of_strain": -0.49}, "O": {"coordination": 3.4, "bond_A": 2.133, "bader_charge_e": -1.36, "mean_born_charge_e": -2.62}}, "largest_shear_stress_that_the_held_shape_leaves_GPa": 1.6, "anions'_mean_polar_shift_A": 0.222, "vacancies'_and_guest_anions'_sites": [{"what": "anion vacancy", "bonded_sites": ["Mg", "Zr", "Zr"], "nearest_dopant_A": 2.2, "nearest_vacancy_A": 3.0}, {"what": "anion vacancy", "bonded_sites": ["Mg", "Mg", "Zr", "Zr"], "nearest_dopant_A": 2.1, "nearest_vacancy_A": 4.8}, {"what": "anion vacancy", "bonded_sites": ["Mg", "Zr", "Zr"], "nearest_dopant_A": 2.0, "nearest_vacancy_A": 3.0}], "effective_polar_frequency_per_cm": 274, "ions'_part_of_the_permittivity_33": {"linear": 32.3, "between fields of ±1 MV/cm": 33.3}, "with_the_ions_clamped": {"e33_C_per_m2": 0.5, "C33_GPa": 422}, "ions'_part_of_e33_C_per_m2": {"linear": -0.93, "between strains of ±0.5%": -0.94}}}, "tetragonal (P4₂/nmc)": {"mean_static_permittivity": {"r²SCAN+rVV10": 37.1, "r²SCAN": 36.1, "PBEsol": 39.7, "LDA": 33.1, "HSE06": 34.3}, "static_permittivity's_principal_values": {"r²SCAN+rVV10": [21.7, 43.1, 46.5], "r²SCAN": [23.7, 41.2, 43.3], "PBEsol": [23.5, 46.5, 49.1], "LDA": [22.9, 36.4, 40.0], "HSE06": [23.3, 34.2, 45.3]}, "mean_optical_permittivity": {"r²SCAN+rVV10": 4.9, "r²SCAN": 4.87, "PBEsol": 5.34, "LDA": 5.34, "HSE06": 4.53}, "Hill_bulk_and_shear_moduli_GPa": {"r²SCAN+rVV10": [185, 67]}, "gap_eV": {"r²SCAN+rVV10": 4.48, "r²SCAN": 4.55, "PBEsol": 3.95, "LDA": 3.9, "HSE06": 5.74}, "lattice_constants_A": {"r²SCAN+rVV10": [5.07, 5.132, 5.073], "r²SCAN": [5.082, 5.153, 5.086], "PBEsol": [5.06, 5.115, 5.063], "LDA": [5.02, 5.06, 5.022], "HSE06": [5.072, 5.131, 5.083]}, "share_of_Hf_and_Zr_with_eight_bonds_of_those_that_vacancies_allow": {"r²SCAN+rVV10": 0.99, "r²SCAN": 0.88, "PBEsol": 0.99, "LDA": 1.0, "HSE06": 0.72}, "what_explains_them_in_r²SCAN+rVV10": {"volume_per_cation_site_A3": 33.0, "density_g_per_cm3": 5.808, "by_element": {"Mg": {"coordination": 5.4, "bond_A": 2.117, "bader_charge_e": 1.77, "mean_born_charge_e": 2.3, "shift_against_O_pm_per_MV_per_cm": 1.06}, "Zr": {"coordination": 6.8, "bond_A": 2.154, "bader_charge_e": 2.69, "mean_born_charge_e": 5.35, "shift_against_O_pm_per_MV_per_cm": 1.79}, "O": {"coordination": 3.5, "bond_A": 2.152, "bader_charge_e": -1.37, "mean_born_charge_e": -2.66}}, "largest_shear_stress_that_the_held_shape_leaves_GPa": 0.7, "anions'_mean_tetragonal_shift_along_a_b_c_A": [0.01, 0.2, 0.01], "vacancies'_and_guest_anions'_sites": [{"what": "anion vacancy", "bonded_sites": ["Mg", "Zr", "Zr", "Zr"], "nearest_dopant_A": 2.1, "nearest_vacancy_A": 3.3}, {"what": "anion vacancy", "bonded_sites": ["Mg", "Zr", "Zr", "Zr"], "nearest_dopant_A": 2.1, "nearest_vacancy_A": 3.2}, {"what": "anion vacancy", "bonded_sites": ["Mg", "Mg", "Zr", "Zr"], "nearest_dopant_A": 2.1, "nearest_vacancy_A": 3.2}], "effective_polar_frequency_per_cm": 236, "ions'_part_of_the_permittivity_33": {"linear": 39.7, "between fields of ±1 MV/cm": 45.4}}}, "monoclinic (P2₁/c)": {"mean_static_permittivity": {"r²SCAN+rVV10": 18.5, "r²SCAN": 18.8, "PBEsol": 19.3, "LDA": 18.2, "HSE06": 18.1}, "static_permittivity's_principal_values": {"r²SCAN+rVV10": [16.3, 18.7, 20.4], "r²SCAN": [16.5, 19.2, 20.7], "PBEsol": [16.9, 19.6, 21.3], "LDA": [16.1, 18.4, 20.2], "HSE06": [16.1, 18.4, 19.9]}, "mean_optical_permittivity": {"r²SCAN+rVV10": 4.64, "r²SCAN": 4.61, "PBEsol": 5.03, "LDA": 5.02, "HSE06": 4.3}, "Hill_bulk_and_shear_moduli_GPa": {"r²SCAN+rVV10": [180, 83]}, "gap_eV": {"r²SCAN+rVV10": 3.96, "r²SCAN": 4.02, "PBEsol": 3.55, "LDA": 3.51, "HSE06": 5.14}, "lattice_constants_A": {"r²SCAN+rVV10": [5.296, 5.146, 5.18], "r²SCAN": [5.316, 5.162, 5.188], "PBEsol": [5.29, 5.141, 5.173], "LDA": [5.244, 5.1, 5.135], "HSE06": [5.302, 5.156, 5.17]}, "what_explains_them_in_r²SCAN+rVV10": {"angles_deg": [90.0, 90.0, 99.2], "volume_per_cation_site_A3": 34.84, "density_g_per_cm3": 5.502, "by_element": {"Mg": {"coordination": 5.5, "bond_A": 2.093, "bader_charge_e": 1.77, "mean_born_charge_e": 2.26, "shift_against_O_pm_per_MV_per_cm": 0.6}, "Zr": {"coordination": 6.5, "bond_A": 2.131, "bader_charge_e": 2.67, "mean_born_charge_e": 5.17, "shift_against_O_pm_per_MV_per_cm": 0.55}, "O": {"coordination": 3.4, "bond_A": 2.13, "bader_charge_e": -1.36, "mean_born_charge_e": -2.57}}, "largest_shear_stress_that_the_held_shape_leaves_GPa": 0.7, "vacancies'_and_guest_anions'_sites": [{"what": "anion vacancy", "bonded_sites": ["Mg", "Zr", "Zr"], "nearest_dopant_A": 2.1, "nearest_vacancy_A": 2.8}, {"what": "anion vacancy", "bonded_sites": ["Mg", "Zr", "Zr"], "nearest_dopant_A": 2.0, "nearest_vacancy_A": 2.8}, {"what": "anion vacancy", "bonded_sites": ["Mg", "Zr", "Zr"], "nearest_dopant_A": 2.1, "nearest_vacancy_A": 6.2}], "effective_polar_frequency_per_cm": 347, "ions'_part_of_the_permittivity_33": {"linear": 14.1, "between fields of ±1 MV/cm": 14.1}}}}, "changes": {"from": "ZrO2, stress-free", "the polar phase's mean static permittivity": {"r²SCAN+rVV10": 3.1, "r²SCAN": 2.0, "PBEsol": 2.1, "LDA": 7.9, "HSE06": 1.7, "methods_agree_on_the_sign": "yes"}, "the polar phase's e33, in C/m²": {"r²SCAN+rVV10": 1.23, "r²SCAN": 1.03, "PBEsol": 1.06, "LDA": 1.71, "HSE06": 0.94, "methods_agree_on_the_sign": "yes"}, "the polar phase's d33 with its plane clamped, in pm/V": {"r²SCAN+rVV10": 3.46, "r²SCAN": 2.81, "PBEsol": 3.07, "LDA": 5.28, "HSE06": 2.45, "methods_agree_on_the_sign": "yes"}, "the tetragonal phase's mean static permittivity": {"r²SCAN+rVV10": -11.6, "r²SCAN": -20.7, "PBEsol": -11.8, "LDA": -7.1, "HSE06": -18.0, "methods_agree_on_the_sign": "yes"}, "the monoclinic phase's mean static permittivity": {"r²SCAN+rVV10": -1.3, "r²SCAN": -1.3, "PBEsol": -1.3, "LDA": -1.3, "HSE06": -1.1, "methods_agree_on_the_sign": "yes"}}, "r²SCAN+rVV10_structure_of_the_polar_phase": {"cell_A": [[10.418, 0.0, 0.0], [0.0, 10.16, 0.0], [0.0, 0.0, 10.167]], "fractional_positions": {"Mg": "0.9812 0.9608 0.0121; 0.7728 0.5091 0.7485; 0.4726 0.5047 0.4813", "Zr": "0.9863 0.9892 0.5147; 0.0101 0.7566 0.7568; 0.0146 0.7604 0.2547; 0.9839 0.4861 0.9976; 0.9803 0.5019 0.5026; 0.0189 0.2733 0.7375; 0.0050 0.2658 0.2635; 0.7481 0.9820 0.7520; 0.7674 0.9860 0.2454; 0.7331 0.7533 0.9951; 0.7304 0.7532 0.4994; 0.7606 0.4963 0.2537; 0.7427 0.2528 0.0070; 0.7617 0.2339 0.4863; 0.4837 0.9936 0.0049; 0.4826 0.9965 0.5022; 0.5146 0.7494 0.7409; 0.5137 0.7599 0.2506; 0.4927 0.4922 0.9962; 0.5121 0.2545 0.7513; 0.5159 0.2686 0.2601; 0.2551 0.9922 0.7610; 0.2606 0.9911 0.2544; 0.2315 0.7590 0.0003; 0.2358 0.7602 0.5051; 0.2726 0.4997 0.7438; 0.2627 0.4971 0.2407; 0.2506 0.2601 0.9857; 0.2461 0.2606 0.4951", "O": "0.8611 0.8796 0.8774; 0.8780 0.8552 0.6276; 0.8682 0.8683 0.3782; 0.8768 0.8426 0.1299; 0.9324 0.5899 0.8298; 0.8152 0.5933 0.5678; 0.9284 0.5968 0.3248; 0.8140 0.5858 0.0671; 0.8884 0.3209 0.8853; 0.8752 0.3644 0.6249; 0.8673 0.3662 0.3759; 0.8839 0.3640 0.1332; 0.8505 0.1081 0.6303; 0.9056 0.1185 0.3736; 0.8636 0.1060 0.0966; 0.5998 0.8926 0.8720; 0.6304 0.8982 0.6188; 0.6136 0.9002 0.3719; 0.6356 0.8971 0.1201; 0.6848 0.6698 0.8160; 0.5661 0.6609 0.5660; 0.6837 0.6674 0.3155; 0.5658 0.6614 0.0700; 0.6233 0.3901 0.8557; 0.6220 0.3905 0.3931; 0.6360 0.3932 0.1251; 0.6826 0.1428 0.8466; 0.5944 0.1651 0.5852; 0.6760 0.1534 0.3215; 0.5733 0.1544 0.0846; 0.3569 0.8650 0.8781; 0.3804 0.8675 0.6282; 0.3671 0.8625 0.3792; 0.3825 0.8597 0.1272; 0.4335 0.5942 0.8254; 0.3178 0.5998 0.5737; 0.4286 0.5933 0.3043; 0.3156 0.5849 0.0606; 0.3711 0.3625 0.8692; 0.4022 0.3636 0.6215; 0.3590 0.3636 0.3651; 0.3906 0.3570 0.1182; 0.4118 0.1114 0.8447; 0.3314 0.1076 0.5942; 0.4192 0.1072 0.3401; 0.3054 0.0945 0.0812; 0.1073 0.8869 0.8813; 0.1318 0.8964 0.6323; 0.1141 0.8980 0.3812; 0.1313 0.8917 0.1308; 0.1836 0.6627 0.8194; 0.0651 0.6650 0.5753; 0.1837 0.6616 0.3267; 0.0735 0.6430 0.0845; 0.1269 0.4002 0.8655; 0.1374 0.3950 0.6178; 0.1114 0.3987 0.3690; 0.1299 0.3539 0.1158; 0.1423 0.1446 0.8492; 0.0850 0.1567 0.5790; 0.1649 0.1541 0.3202"}}, "notes_on_the_results": {"doubts": ["Of two searches for the stress-free polar phase, before any neutral vacancy was added, the less distorted cell was kept, which lay 22% of the way to another phase or variant. The other, at 36%, was 7 meV per formula unit lower in r²SCAN+rVV10.", "The methods disagree widely on the polar phase's e33, in C/m²: from -0.5 to -0.07.", "In HSE06 the tetragonal cell has distorted with the cell's own period, and only 72% of the Hf and Zr that could have eight bonds keep them. That can halve its permittivity. The other methods are in a less distorted form.", "The tetragonal phase's atoms moved further after its cell was relaxed, which leaves a stress of 0.4 GPa in r²SCAN."]}, "run_times": ["one phase's search with PET-MAD, and its r²SCAN+rVV10 relaxations in our DFT code, 3 runs (93 atoms): 1,632 to 2,362 s each on 4 vCPUs (AMD EPYC).", "one phase's search with PET-MAD, and its r²SCAN+rVV10 relaxations in our DFT code, 3 runs (93 atoms): 2,683 to 6,805 s each on 8 vCPUs (AMD EPYC).", "r²SCAN+rVV10 relaxations and responses to fields and strains, for 3 phases, in our DFT code (93 atoms): 2,646 s on 16 vCPUs (AMD EPYC).", "the phases relaxed again in r²SCAN, in our DFT code, with steps from PET-MAD (93 atoms): 167 s on 8 vCPUs (AMD EPYC).", "r²SCAN relaxations and responses to fields and strains, for 3 phases, in our DFT code (93 atoms): 1,475 s on 16 vCPUs (AMD EPYC).", "the phases relaxed again in PBEsol, in our DFT code, with steps from PET-MAD (93 atoms): 147 s on 8 vCPUs (AMD EPYC).", "PBEsol relaxations and responses to fields and strains, for 3 phases, in our DFT code (93 atoms): 1,095 s on 16 vCPUs (AMD EPYC).", "the phases relaxed again in LDA, in our DFT code, with steps from PET-MAD (93 atoms): 148 s on 8 vCPUs (AMD EPYC).", "LDA relaxations and responses to fields and strains, for 3 phases, in our DFT code (93 atoms): 735 s on 16 vCPUs (AMD EPYC).", "HSE06 relaxations and responses to fields and strains, for 3 phases, in our DFT code (93 atoms): 319 s on one H200."]}